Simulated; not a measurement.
{"formula": "CsNaHfBr6", "space_group": "P-31c", "property": "band gap", "method": {"name": "HSE06, without phonons or spin–orbit coupling, but for the values that name the coupling", "program": "dft"}, "notes": ["The change that spin–orbit coupling makes to the gap is from HSE06 made self-consistent with it."], "structure": {"cell": {"a": 7.206, "c": 15.67}, "sites": [["Cs", "2b", 0, 0, 0], ["Na", "2c", "1/3", "2/3", 0.25], ["Hf", "2d", "2/3", "1/3", 0.25], ["Br", "12i", 0.0306, 0.3807, 0.6526]], "relaxed_in": "r²SCAN+rVV10", "starting_structure": "a calculated one from the Alexandria database"}, "values": {"band_gap_eV": 4.72, "gap_type": "direct", "valence_top_at": "M", "conduction_bottom_at": "M", "least_direct_gap_eV": 4.72, "band_gap_with_spin_orbit_eV": 4.56, "least_direct_gap_with_spin_orbit_eV": 4.56}, "ground_state": {"method": "r²SCAN+rVV10", "program": "dft", "energy_above_hull_meV_per_atom": 65, "band_gap_eV": 3.91, "band_gap_with_spin_orbit_eV": 3.78, "magnetic_order": "none"}, "notes_on_the_results": {"on_the_method": {"known_error": "In our tests on ten ionic halides to which it gave 4 to 6 eV, HSE06 was 1.1 to 2.6 eV narrower than the measured band gap."}}, "run_times": {"this_property": ["HSE06 single point with band energies (18 atoms, 12 k-points, bands at 2 k-points): 58 s on 16 vCPUs (Intel Xeon).", "HSE06 single point (18 atoms, 12 k-points): 39 s on 16 vCPUs (Intel Xeon).", "HSE06+SOC single point (18 atoms, 12 k-points): 94 s on 32 vCPUs (Intel Xeon).", "Together these used 76 vCPU-minutes."]}}